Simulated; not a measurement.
{"what": "Modifying a surface, as before an etch: added Br, on bare Nb(110)", "coverage": "6 Br atoms in the cell, which is 6.5 per nm², or 1/2 for each (1×1) cell of the unreconstructed face", "series": "The coverage changes, through 1, 3, 4, 6, 9 and 12 in the cell.", "method": "Plane-wave PAW DFT in our DFT code, with a smooth cutoff centred on 570 eV, a shifted 3×4 mesh, a dipole correction, and Gaussian smearing of 0.2 eV, extrapolated to zero. Slabs and gases were relaxed in r²SCAN+rVV10. RPBE and rev-vdW-DF2 are single points on the r²SCAN+rVV10 structures and lattice, and of those only rev-vdW-DF2 has dispersion. The cell keeps the untreated lattice, so a modified layer can be strained. Energies have no zero-point, thermal or spin–orbit terms, and none is a barrier. Each slab's energy had a search for lower electronic states, spin-polarised ones included. Each gas is the lowest of a few shapes, in each functional's own lowest spin, which needn't be the measured ground state.", "starting_surface": "Nb₆₀, over 92.1 Å². The slab was cut from the bulk crystal, with 5 atomic layers. The lowest 2 are held at the bulk's places.", "search": "Basin hopping with short anneals, on the learned potentials PET-MAD-XS and PET-MAD-S (1.6), which have no spin, tried 13,824 structures, with the added atoms on the surface, in its bonds and beneath it. The lowest structures at a lower coverage (repeated at other sites) and with other added elements were also tried here, first on a learned potential. The surface's own atoms could move, but none was added or lost. A structure didn't count if a molecule had come off, if two like added atoms had bonded, if one lay among the held atoms, or if it stood over 6 Å above the starting top. DFT calculated 16 of them and relaxed 9, with PET-MAD-S choosing the optimiser's steps. DFT ranked them without spin, apart from the few that had a search for lower states. The lowest in this cell needn't be the real surface's form, nor one that it can reach.", "known_errors": "This kind's check against measurements passed for structures, and missed for energies and levels. In r²SCAN+rVV10, 25 bond lengths of adatoms on metals, Si and Ge were off by a mean 1.3% (0.03 Å), and the commonest site was right in all 30 layers, though for I on Ni(100) the lowest structure was a rebuilt one, and not the measured overlayer. It overbound H, O, Cl and I on metals by a mean 12% of the bond to the free atom (0.41 eV in 14 cases, against a mark of 8%), and by 28% in the four with a halogen. On those 14, rev-vdW-DF2 erred by 12% and RPBE by 5%. They take the lowest calculated coverage, which can be below the measured one. In r²SCAN+rVV10, eight changes of a work function, ionisation energy or electron affinity were off by a mean 38% (0.51 eV, against a mark of 25%), and 11 of 12 measured signs were right. The largest error was 87% (2.6 eV), for O on diamond, where the search found a rebuilt layer that the real surface needn't have. Against nine measured enthalpies of reactions among main-group gases, the bare electronic energies were off by a mean 2% (0.16 eV) in r²SCAN+rVV10, 8% in RPBE, 5% in rev-vdW-DF2 and 2% in HSE06. Against four of tungsten's fluorides, which also lack spin–orbit coupling, r²SCAN+rVV10 overbound by a mean 7% (0.9 eV). Removal energies haven't been checked against measurements, and aren't etch rates. They can jump by several eV between coverages, with how well the hole heals. Of about 1,600 whose remaining atoms another calculation also reached, a fifth were over 10% lower with the rest in its lowest known form. RPBE's removal energies can be far below the others'. In one test each on Si, TiN and HfO₂, relaxing the slabs in RPBE at its own volume raised them by 1, 5 and 19% (up to 0.65 eV), which closed under a fifth of that difference. A second search, twice as hard and from another seed, ended over 0.05 eV a cell above or below the first in 3 of 78 plain overlayers, and in 33 of 76 rebuilt layers. Those 33 differed by a median 3% of the mean reaction energy (0.04 eV), and four by over 10%. On the same structures and one k-point, VASP differed from our DFT code by a mean 0.7% in both 173 reaction energies (0.01 eV) and 100 removal energies (0.03 eV).", "lowest_structure_in_r²SCAN+rVV10": "The added atoms lie on the surface, and break none of its back bonds.", "reaction_energies_eV (negative is downhill)": [{"reaction": "1/2 Br₂(g) → Br(surface)", "mean_from_the_starting_surface": {"r²SCAN+rVV10": -3.38, "RPBE": -2.56, "rev-vdW-DF2": -3.06}, "methods_on_its_sign": "they agree", "mean_from_4_to_6_in_the_cell": {"r²SCAN+rVV10": -3.14, "RPBE": -2.33, "rev-vdW-DF2": -2.86}}, {"reaction": "Br(g) → Br(surface)", "mean_from_the_starting_surface": {"r²SCAN+rVV10": -4.55, "RPBE": -3.67, "rev-vdW-DF2": -4.3}, "methods_on_its_sign": "they agree"}, {"reaction": "HBr(g) → Br(surface) + 1/2 H₂(g)", "mean_from_the_starting_surface": {"r²SCAN+rVV10": -2.86, "RPBE": -2.08, "rev-vdW-DF2": -2.62}, "methods_on_its_sign": "they agree"}], "taking_off_an_atom": {"about": "The energy to take one atom of the surface into the gas, alone or with ligands from within 5 Å. PET-MAD-S ranked up to 12 unlike atoms that have enough within that reach, mostly with only their own and the nearest others, and DFT relaxed what the easiest of those left behind. That had no further search, so each value is an upper bound on its reaction's energy in this cell. A lone atom was taken from a modified site. Bonds and moves are net changes, since a like atom can drop into the hole. Only these products were tried.", "from_this_surface": [{"leaves_as": "Nb(g)", "its_unpaired_electrons_in_r²SCAN+rVV10": 5, "energy_eV": {"r²SCAN+rVV10": 8.13, "RPBE": 7.53, "rev-vdW-DF2": 8.68}, "methods_on_the_sign": "they agree", "bonds_cut": {"Nb–Nb": 6, "Nb–Br": 1}, "net_bonds_gained_by_the_rest": {"Nb–Br": 1}, "atoms_tried": 4, "largest_move_of_the_rest_Å": 1.23}, {"leaves_as": "NbBr₃(g)", "its_unpaired_electrons_in_r²SCAN+rVV10": 2, "energy_eV": {"r²SCAN+rVV10": 8.68, "RPBE": 6.21, "rev-vdW-DF2": 8.46}, "methods_on_the_sign": "they agree", "bonds_cut": {"Nb–Nb": 7, "Nb–Br": 8}, "its_ligands": "It had 1 of its 3 ligands, and took 2 from other atoms.", "atoms_tried": 4, "largest_move_of_the_rest_Å": 1.46, "with_the_rest_in_its_lowest_known_form": {"about": "Another calculation reached a lower structure of the remaining atoms, by taking Nb off the surface with added Br (3 in the cell). Getting there from this one may take several hops, which weren't calculated.", "energy_eV": {"r²SCAN+rVV10": 8.35, "RPBE": 5.82, "rev-vdW-DF2": 8.11}}}], "from_the_starting_surface": [{"leaves_as": "Nb(g)", "its_unpaired_electrons_in_r²SCAN+rVV10": 5, "energy_eV": {"r²SCAN+rVV10": 8.08, "RPBE": 7.62, "rev-vdW-DF2": 8.63}, "methods_on_the_sign": "they agree", "bonds_cut": {"Nb–Nb": 6}, "atoms_tried": 2, "largest_move_of_the_rest_Å": 0.13}]}, "the_modified_layer": {"about": "All in r²SCAN+rVV10, as means over each group. For the surface's own atoms, two numbers are the values before and after the modification. Bonds are judged by distance. A back bond joins two of the starting surface's atoms, other than H and terminal groups, and counts as broken once it's 25% longer or another atom has gone into it. ICOHP (more negative for a stronger covalent bond, and not a bond energy) and the bond order ICOBI come from our DFT code's own, still provisional projection, and compare only between bonds of the same elements. Bader's charges are left out where their basins are in doubt. Löwdin's depend on the projection, and show only trends.", "added_atoms": [{"atoms": "6 Br, bonded to 3 Nb", "height_over_those_Å": 2.07, "Bader_charge_e": -0.64, "Löwdin_charge_e": -0.18, "Br–Nb": {"length_Å": 2.72, "range_Å": [2.68, 2.76], "ICOHP_eV": -2.09, "ICOBI": 0.33}}], "lowest_and_highest_added_atom_over_the_starting_top_Å": [2.13, 2.17], "mean_distance_to_the_nearest_like_added_atom_Å": {"Br": 3.57}, "the_surface's_atoms": [{"atoms": "6 Nb, bonded to 1 Br of the added atoms", "rise_Å": -0.03, "Bader_charge_e": [-0.1, 0.19], "change_of_Löwdin_charge_e": 0.15, "back_bonds_an_atom": {"before": 6.0, "kept": 6.0, "new": {"Nb": 0.3}}, "kept_back_bonds": {"to": "Nb", "length_Å": [2.827, 2.828], "ICOHP_eV": [-2.13, -2.06], "ICOBI": [0.602, 0.572]}}, {"atoms": "6 Nb, bonded to 2 Br of the added atoms", "rise_Å": 0.16, "Bader_charge_e": [-0.1, 0.27], "change_of_Löwdin_charge_e": 0.12, "back_bonds_an_atom": {"before": 6.0, "kept": 6.0}, "kept_back_bonds": {"to": "Nb", "length_Å": [2.827, 2.879], "ICOHP_eV": [-2.13, -1.9], "ICOBI": [0.602, 0.527]}}], "broken_back_bonds_in_the_cell": 0}, "levels_eV": {"work_function_before_and_after": {"r²SCAN+rVV10": [4.69, 4.08], "RPBE": [4.38, 3.89], "rev-vdW-DF2": [4.72, 4.2]}, "its_change": {"r²SCAN+rVV10": -0.61, "RPBE": -0.5, "rev-vdW-DF2": -0.52}}, "other_structures": {"others_that_r²SCAN+rVV10_relaxed_to_within_0.01_to_0.2_eV_a_cell": 3}, "structure": {"about": "Relaxed in r²SCAN+rVV10, in Cartesian Å, and without its 36 deepest atoms.", "cell": [[10.925, 0.0, 0.0], [-3.973, 8.427, 0.0], [0.0, 0.0, 29.0]], "added": ["Br 9.18 3.44 13.39", "Br 7.19 7.65 13.39", "Br 3.44 0.72 13.39", "Br 1.45 4.93 13.39", "Br 3.55 7.91 13.35", "Br 5.54 3.70 13.35"], "others": ["Nb -0.46 4.84 11.40", "Nb 1.53 0.62 11.40", "Nb 7.42 3.58 11.37", "Nb 5.43 7.79 11.37", "Nb 4.45 2.17 11.36", "Nb 2.46 6.39 11.36", "Nb -0.94 2.03 11.22", "Nb -2.93 6.24 11.22", "Nb 0.03 7.63 11.21", "Nb 2.02 3.42 11.21", "Nb 6.88 0.86 11.14", "Nb 4.89 5.07 11.14", "Nb -1.46 6.96 8.99", "Nb 0.53 2.75 8.99", "Nb -3.95 8.39 8.98", "Nb -1.96 4.18 8.98", "Nb 2.99 1.36 8.98", "Nb 1.01 5.57 8.98", "Nb 8.43 1.44 8.96", "Nb 6.44 5.65 8.96", "Nb 5.45 0.03 8.96", "Nb 3.46 4.24 8.96", "Nb 3.93 7.11 8.94", "Nb 5.92 2.90 8.94"]}, "run_times": ["r²SCAN+rVV10 relaxation of the starting surface in our DFT code, with other functionals' single points (60 atoms): 4,044 s on 16 vCPUs (Intel Xeon).", "r²SCAN+rVV10 relaxations of a gas in our DFT code, with other functionals' single points, 6 runs (1 to 4 atoms): 29 to 966 s each on 8 vCPUs (AMD EPYC).", "relaxations with the treatment undone, on the learned potential PET-MAD-S (1.6): 20 s on 32 vCPUs (Intel Xeon 6975P-C).", "r²SCAN+rVV10 relaxations of the surfaces that products leave behind, in our DFT code, with other functionals' single points, 2 runs (59 to 62 atoms): 915 to 1,873 s each on 32 vCPUs (AMD EPYC).", "basin hopping on the learned potentials PET-MAD-XS and PET-MAD-S (1.6), 2 runs (66 atoms): 641 to 731 s each on 16 vCPUs (AMD EPYC, Intel Xeon).", "r²SCAN+rVV10 relaxations of a coverage's candidates in our DFT code, with other functionals' single points (66 atoms): 3,007 s on 32 vCPUs (AMD EPYC).", "relaxations with a learned potential, and not DFT, 3 runs (66 atoms): 1 to 2 s each on one shared H100."]}